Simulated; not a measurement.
{"formula": "ScRhPt6", "space_group": "P4/mmm", "property": "orbital make-up of the electronic states", "method": {"name": "r²SCAN, with Löwdin's projections of the states", "program": "our DFT code", "known_error": "In our tests on 61 crystals, our DFT code and VASP agreed within 0.05 eV on a centre and 1 point on a share nine times in ten, but another choice of orbitals often changes a share by 10 to 60% of itself, and typically moves a centre by 0.1 eV, or by 0.3 for an early metal's d and 0.7 for a metal's p."}, "notes": ["Our DFT code projects the states on free atoms' orbitals, made orthogonal by Löwdin's method, and our own script averages over energy, so counts and shares are approximate.", "A shell's centre is the mean energy of the middle 80% of its filled states, over all its element's atoms, and its marks are the means around their 10% and 90% points. Its count includes its share of the bonds, so a formally empty shell has one too.", "Energies are from the Fermi level, and states are counted down to −12 eV, or −17 for Sc 3d. A shell may have gaps between its marks, so its centre is a mean and needn't be a level. Weight in a distant band can pull a mark far out, and the centre too.", "Densities of states are of both spins, and are converged to about 5%, except beside narrow peaks and in dips. Those at the Fermi level are averaged over about 0.1 eV, so beside a steep edge they take in its tail.", "The rest of the states lies in shells that aren't named, such as most elements' outer s, or in no orbital, as between the atoms. Most metals' empty p shells aren't projected on, so their neighbours' counts and shares take in part of that weight.", "The d shell of Sc is wide enough to take in part of the neighbours' states, so its weight in the filled states and at the Fermi level can be too high.", "These states are calculated without spin–orbit coupling, which would split Pt 5d.", "The remaining notes are on the crystal's structure and ground state.", "The magnetic orders were compared without spin–orbit coupling, which is strong on Rh, and can change which is lowest.", "r²SCAN can give a metal moments that are too large, or that the real one lacks, and can choose the wrong order."], "structure": {"cell": {"a": 5.564, "c": 3.988}, "sites": [["Sc", "1a", 0, 0, 0], ["Rh", "1c", 0.5, 0.5, 0], ["Pt", "2f", 0, 0.5, 0], ["Pt", "4k", 0.2529, 0.2529, 0.5]], "relaxed_in": "r²SCAN", "starting_structure": "a calculated one from the Alexandria database"}, "values": {"filled_shells": {"Sc 3d": {"electrons_per_atom": 1.8, "centre_eV": -3.2, "lower_mark_eV": -6.0, "upper_mark_eV": -0.6}, "Rh 4d": {"electrons_per_atom": 8.2, "centre_eV": -2.53, "lower_mark_eV": -5.6, "upper_mark_eV": -0.4}, "Pt 5d": {"electrons_per_atom": 8.9, "centre_eV": -3.48, "lower_mark_eV": -5.8, "upper_mark_eV": -1.0}}, "states_at_the_fermi_level_per_eV_per_atom": 0.97, "mean_states_per_eV_per_atom_in_ranges_from_the_fermi_level": {"−1.5 to 0 eV": 1.05, "−0.3 to 0 eV": 1.17, "0 to 0.3 eV": 0.86, "0 to 1.5 eV": 0.49}, "shares_at_the_fermi_level_percent": {"Pt 5d": 69, "Rh 4d": 22, "Sc 3d": 3, "the rest": 7}, "states_at_the_fermi_level_per_eV_per_atom_of_its_element": {"Sc 3d": 0.21, "Rh 4d": 1.7, "Pt 5d": 0.89}}, "ground_state": {"method": "r²SCAN", "program": "our DFT code", "energy_above_hull_meV_per_atom": 47, "magnetic_order": "ferromagnetic"}, "notes_on_the_results": {"notes": ["Within 1.5 eV of the Fermi level the density of states, per eV and atom and averaged over about 0.1 eV, is highest (1.26) at −0.25 eV. Within 1.5 eV of the Fermi level it is lowest (0.18) at the upper end of that range."]}, "run_times": {"this_property": ["Our DFT code, r²SCAN single point with density of states (8 atoms, 441 k-points, 2,448-point k-mesh for the density of states, spin-polarised): 50 s on 16 vCPUs (Intel Xeon)."]}}